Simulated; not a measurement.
{"formula": "TaWO5", "space_group": "C2/c", "property": "electric field gradients and quadrupole couplings", "method": {"name": "r²SCAN+U (U = 3 eV on W)", "program": "dft", "known_error": "In our tests on 74 crystals, none a known magnet or with a U, 83 quadrupole couplings lay typically 10% from the measured ones, but small ones can be far off, and in four salts with nearly degenerate d orbitals Fe's Mössbauer splittings were mostly 1.6 to 3 times too large."}, "notes": ["The gradients are for atoms at rest. Vzz is the tensor's principal value of largest size. A coupling is the size of eQVzz/h, for the isotope's tabulated quadrupole moment Q (Stone, IAEA, INDC(NDS)-0833, 2021). A site's number counts its element's sites in the structure's order.", "Spin–orbit coupling is left out, which can move the gradients at and beside Ta and W. In our tests it moved some heavy elements' by next to nothing, and Bi's in Bi₂Se₃ by over half.", "We haven't compared a gradient at W with measurement, so the known error doesn't cover it.", "The gradients are those of the magnetic state, whose order, uneven filling of the orbitals or slight distortion can give a site a gradient or an asymmetry that the structure's symmetry forbids. Where it makes a site's atoms differ, the largest is given. An NQR line leaves out the hyperfine field of that order, which would split it.", "The remaining notes are on the crystal's structure and ground state.", "The gap in r²SCAN+U may be too narrow, but a U on Mo or W can also open a gap in a crystal that is really a metal.", "The magnetic orders were compared without spin–orbit coupling, which is strong on W, and can change which is lowest.", "r²SCAN+U can choose the wrong magnetic order, or give one to a crystal that really has none.", "A U can give moments to a compound with one d electron that really has none, as it does the metal SrVO₃, and VO₂, whose ions really pair."], "caution": "Some of these results are doubtful; see the notes after them.", "structure": {"cell": {"a": 8.41, "b": 6.267, "c": 7.117, "beta": 114.77}, "sites": [["Ta", "4e", 0, 0.4714, 0.25], ["W", "4a", 0, 0, 0], ["O", "4e", 0, 0.1437, 0.25], ["O", "8f", 0.0148, 0.3159, 0.9545], ["O", "8f", 0.244, 0.0287, 0.6309]], "relaxed_in": "r²SCAN+U (U = 3 eV on W)", "starting_structure": "a calculated one from the Alexandria database"}, "values": {"sites": {"Ta": {"Vzz_1e21_V_per_m2": 37.4, "asymmetry": 0.6, "isotope": "181Ta", "quadrupole_coupling_size_MHz": 2870, "highest_NQR_line_MHz": 592}, "W": {"Vzz_1e21_V_per_m2": 28.1, "asymmetry": 0.37}, "O1": {"Vzz_1e21_V_per_m2": -4.22, "asymmetry": 0.26, "Vzz_axis": "at 88° to its shortest bond (to W)", "isotope": "17O", "quadrupole_coupling_size_MHz": 2.61, "highest_NQR_line_MHz": 0.773}, "O2": {"Vzz_1e21_V_per_m2": 4.02, "asymmetry": 0.87, "Vzz_axis": "at 24° to its shortest bond (to Ta)", "isotope": "17O", "quadrupole_coupling_size_MHz": 2.49, "highest_NQR_line_MHz": 0.672}, "O3": {"Vzz_1e21_V_per_m2": -1.45, "asymmetry": 0.75, "Vzz_axis": "at 86° to its shortest bond (to W)", "isotope": "17O", "quadrupole_coupling_size_MHz": 0.898, "highest_NQR_line_MHz": 0.247}}}, "ground_state": {"method": "r²SCAN+U", "program": "dft", "energy_above_hull_meV_per_atom": 29, "magnetic_order": "antiferromagnetic"}, "notes_on_the_results": {"notes": ["By Löwdin's projections, O1's p orbital along the axis of Vzz holds 1.73 electrons, and the two across it 1.63 each on average; O2's p orbital along the axis of Vzz holds 1.58 electrons, and the two across it 1.70 each on average; O3's p orbital along the axis of Vzz holds 1.66 electrons, and the two across it 1.63 each on average. These counts move charge from anions to cations, so they compare only between sites with like neighbours, and to about 0.03 electron. In our tests an imbalance of under 0.2 electron followed the gradient poorly.", "Where the asymmetry is near 1, Vzz's sign and axis say little.", "The remaining notes are on the crystal's structure and ground state.", "One compound that might be among its lowest competing phases, W₈O₂₁ (from the Materials Project, space group Pbam, with 116 atoms in its primitive cell), went uncalculated, so the energy above the hull may be too low.", "The electrons with a U may settle in several states, and this is the lowest that a search found in this cell."]}, "run_times": {"this_property": ["r²SCAN+U single point with electric field gradients (28 atoms, 120 k-points, spin-polarised): 28 s on 16 vCPUs (AMD EPYC).", "r²SCAN+U single point (28 atoms, 120 k-points, spin-polarised): 22 s on 16 vCPUs (AMD EPYC).", "Together these used 13 vCPU-minutes."]}}